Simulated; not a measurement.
{"formula": "Fe4O5", "space_group": "Cmcm", "property": "the elastic constants, and the bulk, shear and Young's moduli", "method": {"name": "small strains, starting from the crystal as relaxed in r²SCAN", "program": "VASP 6.6.1", "run_in": "r²SCAN", "as_run": ["VASP strained the relaxed crystal, in r²SCAN."], "in_general": "The cell is strained slightly along each independent direction, its atoms are relaxed, and the elastic constants are read from the stresses, in the ground state's own method and magnetic order. The moduli are Hill's means for a dense polycrystal at 0 K. They say how a perfect crystal gives at first, and nothing of when it yields or breaks. Our DFT code, VASP or ABINIT gives the forces and stresses, and our own scripts fit the constants to them. Outside our DFT code they also relax the atoms, and they correct VASP's stress for its cutoff.", "caveats": ["The ground state's runs didn't search the filling of the open d or f shell, so a state of lower energy, perhaps with a gap, may have been missed."]}, "notes": ["VASP strained the relaxed crystal, in r²SCAN."], "structure": {"cell": {"a": 2.838, "b": 9.853, "c": 12.561}, "sites": [["Fe", "4a", 0, 0, 0], ["Fe", "4c", 0, 0.5046, 0.25], ["Fe", "8f", 0, 0.258, 0.6195], ["O", "4c", 0, 0.8473, 0.25], ["O", "8f", 0, 0.0911, 0.144], ["O", "8f", 0, 0.3592, 0.044]], "relaxed_in": "r²SCAN", "starting_structure": "a measured one from the Crystallography Open Database"}, "values": {"bulk_modulus_in_GPa": null, "shear_modulus_in_GPa": null, "Young's_modulus_in_GPa": null}, "notes_on_the_results": {"notes": ["Stiffness: no result. A strained cell's calculation didn't finish."]}, "run_times": {"this_calculation": ["The learned potential PET-OMat, finite-difference Hessian to precondition DFT's relaxation, 5 runs (18 atoms): 11 to 12 s each on 4 vCPUs (AMD EPYC), summing to 56 s.", "VASP, r²SCAN relaxation in a fixed cell for the elastic constants, 4 runs (18 atoms, 1,296 k-points, spin-polarised): from 7.6 h (7 steps) to 9.2 h (6 steps) on 32 vCPUs (AMD EPYC), summing to 35 h.", "VASP, r²SCAN relaxation in a fixed cell for the elastic constants, unfinished (18 atoms, 1,296 k-points, spin-polarised): 10 h on 32 vCPUs (Intel Xeon).", "Together these used 1432 vCPU-hours."]}}